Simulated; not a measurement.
{"material": "amorphous SiO₂/largely crystalline HfO₂ with an oxide layer of 50% Al and 50% Dy", "family": "dipole layers between amorphous silica and largely crystalline hafnia", "design": {"dopant": "Al", "codopant": "Dy", "share": 50}, "added_cations_1e14_per_cm2": {"Al": 3.63, "Dy": 3.63}, "method": "Learned potentials made this structure. NEP89 quenched the two films, and PET-MAD relaxed them, and then, with every mass set to 25 u, melted the middle of the stack at 5000 K, held it at 3200 K for 4.5 ps, cooled it to 1400 K in 9 ps and then to 100 K, and relaxed it. r²SCAN in our DFT code at 500 eV (PAW, Γ point, dipole correction) then relaxed it for up to 12 steps, towards 0.12 eV/Å. Atoms tagged 0 stayed where the potentials put them, and those tagged 2 moved as one body. The undoped stacks' and crystalline oxides' values were calculated beforehand in our DFT code, with the same PAW files. A threshold shift is the vacuum step of a blank, which is the same stack with a layer of HfO₂, less this stack's. The learned potential is poor for open 4f shells, so it melted Y in place of Dy, and only the DFT relaxation tells the two apart. There Dy is trivalent, with its 4f electrons held in the core, so their levels are left out of the gap.", "check_against_measurements": "This method missed its check: for six elements, differences between mean shifts were 0.32 V off, where 0.25 was allowed and predicting no change gives 0.44. That supports a large change's direction, and not its size. The other quantities are unchecked. Measured with Al alone, in other stacks: +40 mV for each 10¹⁴/cm² (Suarez-Segovia et al., IEEE Electron Device Letters), and +0.12 V for 0.56 nm of its oxide (Zheng et al., IEEE Transactions on Electron Devices, 2022). Measured with Dy alone, in other stacks: about −0.25 V from a 1 nm cap, of which an unknown share reached the interface (Van Elshocht et al., Journal of Vacuum Science and Technology B 27, 209, 2009).", "limits": "There is no silicon channel, gate metal or fixed charge, and the layer was put at the interface by hand. The potentials have no explicit long-range electrostatics. PET-MAD's energies favour large dipoles more than r²SCAN's do, so it probably exaggerates differences between layers. The slab's free faces can set its gap. The melt's height is fixed by an assumed volume for each oxide, which the added thickness mostly repeats.", "note": "This is one small glass. Its step scatters from glass to glass by 0.6 to 1.2 V, depending on the layer, so only the mean of many is a prediction. A state's shares are as our DFT code divides it among the atoms, and another division would give other shares.", "caution": "Some of these results are doubtful; see the notes after them.", "zero_of_the_shifts": "The blank only adds HfO₂ to HfO₂, which should shift nothing, yet its vacuum step lies 0.26 ± 0.05 V from that of the stack with no layer, for an unknown cause. So the zero of these shifts is unsure by about that much, and those from the blank were mostly more negative than the measured ones. This layer's mean shift is negative from the blank and positive from the stack with no layer, so the calculation doesn't show which way it moves a threshold.", "threshold_shift_of_all_cells_V": {"mean": -0.203, "standard_error": 0.077, "cells": 127, "mean_from_the_stack_with_no_layer": 0.067}, "r2SCAN": {"vacuum_step_hafnia_less_silica_eV": -1.3, "slab_gap_eV": 3.324, "highest_filled_state_shares": {"O": 0.93, "Si": 0.01, "Hf": 0.0, "Dy": 0.04, "Al": 0.01}, "lowest_empty_state_shares": {"O": 0.4, "Si": 0.0, "Hf": 0.6, "Dy": 0.0, "Al": 0.0}, "threshold_shift_V": -0.522, "largest_force_left_eV_per_angstrom": 0.106, "dopants": {"Al": {"effective_coordination_number": 4.47, "oxygen_bond_angstrom": 1.84, "share_of_its_oxygens_on_Si": 0.25, "share_of_its_oxygens_on_Hf": 0.62}, "Dy": {"effective_coordination_number": 4.41, "oxygen_bond_angstrom": 2.23, "share_of_its_oxygens_on_Si": 0.56, "share_of_its_oxygens_on_Hf": 0.25}}, "Si_O_Si_bridges": 42, "oxygens_on_one_Si": 12, "O_O_bonds": 0}, "structure_from_the_learned_potentials": {"cell_angstrom": [10.5, 10.5, 29.0], "elements": "O O Si O O O O O O Si Si Si Si O O Si O Si O O O Si Si O O Si O O Si O O O O Si O Si Si O O Si O O O O O O O O Si O O O Si O O O O Si Si Si Si O Si Si O O O O O Si O O Hf O O Hf O Hf Hf O O O Hf Hf O O Hf O Hf O Hf O O O Hf O Hf O O O O O Hf O O O O O O O O O O O O O O O O Hf O O Hf Hf O O O Hf O O Hf Hf O O O Hf O O Hf Hf O Hf Hf Hf O O Dy O O O O Al Dy Dy Al O Al Al O Dy O O O O", "tags": "11001001010010001110111011101010100111100110100101100101011000010011101021212121212121112222221211111221222211121111211111121122221122221221212211111111111111111111", "positions_angstrom": [[10.445, 5.844, 13.433], [4.402, 8.485, 10.038], [0.344, 5.976, 6.281], [9.718, 9.804, 5.47], [4.255, 4.593, 10.55], [4.152, 6.838, 7.968], [7.251, 0.693, 5.354], [1.934, 2.338, 10.216], [0.529, 8.757, 7.589], [6.212, 0.827, 11.008], [0.458, 9.596, 8.961], [3.5, 6.407, 6.541], [6.214, 6.62, 12.787], [6.832, 5.11, 6.831], [0.654, 3.058, 8.013], [5.507, 4.121, 6.7], [6.92, 10.483, 9.811], [0.343, 8.456, 10.98], [8.002, 5.857, 9.122], [6.113, 8.684, 7.974], [0.925, 4.395, 11.393], [5.316, 3.564, 9.836], [7.642, 5.331, 10.59], [4.323, 5.068, 6.084], [1.551, 8.876, 9.961], [1.728, 9.107, 13.429], [2.822, 5.93, 12.683], [5.189, 3.599, 8.208], [0.584, 2.089, 9.325], [5.562, 2.706, 5.828], [7.31, 6.863, 13.914], [8.28, 10.356, 7.558], [7.358, 1.085, 12.155], [6.818, 10.139, 8.241], [4.544, 0.043, 5.438], [1.693, 3.004, 11.688], [3.893, 4.868, 12.148], [2.952, 9.056, 12.356], [9.73, 9.318, 10.08], [5.759, 1.071, 5.991], [3.595, 9.379, 7.588], [6.783, 4.004, 10.343], [3.151, 3.376, 12.411], [9.48, 6.137, 7.211], [0.969, 1.991, 12.715], [8.721, 3.647, 7.562], [3.735, 7.748, 5.579], [0.401, 9.354, 12.358], [0.486, 8.895, 5.954], [9.854, 2.017, 10.362], [8.914, 4.902, 11.47], [1.92, 6.02, 6.759], [4.563, 8.34, 8.392], [5.306, 5.247, 12.883], [1.916, 9.595, 5.51], [5.299, 2.03, 10.408], [0.292, 7.362, 5.385], [4.393, 8.888, 11.622], [5.035, 4.292, 16.618], [8.717, 0.44, 6.086], [3.476, 9.358, 5.96], [0.119, 4.393, 5.803], [10.071, 3.192, 6.797], [10.353, 5.485, 11.887], [9.642, 1.796, 6.084], [0.574, 0.648, 8.585], [5.186, 10.306, 11.774], [1.765, 10.297, 14.484], [4.184, 3.903, 15.387], [8.234, 5.179, 7.698], [5.229, 7.932, 12.642], [5.866, 0.78, 7.587], [6.629, 5.83, 22.119], [1.8, 8.943, 17.243], [4.88, 6.943, 21.828], [6.328, 6.515, 18.069], [6.627, 4.456, 23.591], [4.742, 4.155, 19.604], [1.381, 3.166, 23.219], [4.889, 7.949, 17.698], [3.131, 4.457, 23.59], [6.7, 0.284, 19.936], [8.38, 8.416, 23.215], [3.374, 1.486, 18.205], [1.382, 9.671, 21.632], [10.108, 0.372, 20.023], [8.387, 4.155, 19.503], [0.913, 3.575, 17.611], [3.128, 5.83, 22.117], [3.129, 9.706, 23.591], [10.13, 0.583, 22.115], [10.13, 4.459, 23.592], [3.13, 2.016, 23.646], [6.63, 7.266, 23.644], [1.473, 9.564, 19.507], [1.381, 4.42, 21.635], [9.921, 6.866, 17.994], [6.306, 5.617, 19.865], [4.4, 5.334, 17.852], [5.005, 0.281, 18.043], [3.295, 0.264, 19.968], [8.378, 4.421, 21.636], [8.38, 3.166, 23.219], [8.679, 9.669, 14.471], [10.13, 2.018, 23.643], [3.129, 7.265, 23.642], [4.88, 1.694, 21.829], [10.13, 7.269, 23.643], [6.415, 5.124, 16.55], [10.306, 0.58, 16.397], [6.848, 8.262, 19.265], [8.378, 9.67, 21.631], [8.522, 0.273, 18.106], [10.102, 5.615, 19.944], [5.083, 2.906, 17.637], [1.453, 0.753, 18.404], [8.379, 6.945, 21.828], [3.141, 5.452, 20.097], [8.41, 2.822, 17.91], [6.778, 1.502, 18.114], [2.469, 6.261, 15.882], [3.034, 3.034, 19.43], [10.144, 1.732, 18.279], [6.629, 0.58, 22.118], [3.078, 8.298, 19.463], [1.398, 6.085, 18.192], [10.129, 9.709, 23.585], [1.381, 8.416, 23.215], [4.879, 9.668, 21.634], [1.381, 1.697, 21.828], [8.456, 9.468, 19.594], [1.345, 4.454, 19.503], [4.881, 4.418, 21.633], [6.63, 2.016, 23.645], [6.63, 9.707, 23.59], [4.88, 8.414, 23.217], [10.232, 8.4, 19.358], [8.379, 1.697, 21.827], [3.129, 0.58, 22.119], [2.953, 7.265, 17.516], [1.379, 6.946, 21.826], [4.944, 9.321, 19.432], [10.129, 5.831, 22.119], [4.881, 3.165, 23.217], [1.3, 7.758, 14.154], [8.947, 8.367, 16.869], [6.383, 0.189, 14.122], [6.594, 3.055, 19.664], [7.164, 0.686, 16.166], [0.079, 6.906, 11.086], [10.245, 6.028, 16.201], [1.151, 4.891, 16.374], [9.255, 7.422, 14.69], [2.936, 2.34, 14.489], [1.764, 5.955, 14.126], [10.153, 3.098, 19.801], [8.732, 10.173, 16.212], [1.464, 10.449, 16.243], [2.688, 1.244, 16.382], [9.636, 0.879, 12.114], [1.524, 4.24, 14.792], [6.892, 6.552, 11.301], [4.716, 1.234, 14.204], [8.267, 5.816, 18.247]]}, "structure_after_r2SCAN": {"cell_angstrom": [10.5, 10.5, 29.0], "elements": "O O Si O O O O O O Si Si Si Si O O Si O Si O O O Si Si O O Si O O Si O O O O Si O Si Si O O Si O O O O O O O O Si O O O Si O O O O Si Si Si Si O Si Si O O O O O Si O O Hf O O Hf O Hf Hf O O O Hf Hf O O Hf O Hf O Hf O O O Hf O Hf O O O O O Hf O O O O O O O O O O O O O O O O Hf O O Hf Hf O O O Hf O O Hf Hf O O O Hf O O Hf Hf O Hf Hf Hf O O Dy O O O O Al Dy Dy Al O Al Al O Dy O O O O", "tags": "11001001010010001110111011101010100111100110100101100101011000010011101021212121212121112222221211111221222211121111211111121122221122221221212211111111111111111111", "positions_angstrom": [[10.421, 5.835, 13.365], [4.384, 8.47, 10.024], [0.344, 5.976, 6.281], [9.718, 9.804, 5.47], [4.235, 4.555, 10.531], [4.152, 6.838, 7.968], [7.251, 0.693, 5.354], [1.926, 2.311, 10.196], [0.529, 8.757, 7.589], [6.185, 0.803, 10.994], [0.458, 9.596, 8.961], [3.5, 6.407, 6.541], [6.159, 6.564, 12.775], [6.832, 5.11, 6.831], [0.654, 3.058, 8.013], [5.507, 4.121, 6.7], [6.926, 10.475, 9.81], [0.312, 8.415, 10.946], [7.994, 5.831, 9.129], [6.113, 8.684, 7.974], [0.9, 4.364, 11.34], [5.296, 3.527, 9.828], [7.61, 5.288, 10.583], [4.323, 5.068, 6.084], [1.536, 8.849, 9.952], [1.697, 9.064, 13.381], [2.792, 5.895, 12.624], [5.189, 3.599, 8.208], [0.574, 2.085, 9.313], [5.562, 2.706, 5.828], [7.246, 6.813, 13.906], [8.28, 10.356, 7.558], [7.325, 1.068, 12.146], [6.818, 10.139, 8.241], [4.544, 0.043, 5.438], [1.662, 2.973, 11.662], [3.861, 4.817, 12.123], [2.926, 9.041, 12.32], [9.717, 9.32, 10.064], [5.759, 1.071, 5.991], [3.595, 9.379, 7.588], [6.764, 3.953, 10.346], [3.117, 3.334, 12.381], [9.48, 6.137, 7.211], [0.925, 1.942, 12.661], [8.721, 3.647, 7.562], [3.735, 7.748, 5.579], [0.364, 9.296, 12.329], [0.486, 8.895, 5.954], [9.828, 2.006, 10.329], [8.881, 4.857, 11.458], [1.92, 6.02, 6.759], [4.563, 8.34, 8.392], [5.264, 5.192, 12.875], [1.916, 9.595, 5.51], [5.258, 1.99, 10.392], [0.292, 7.362, 5.385], [4.37, 8.851, 11.605], [4.969, 4.182, 16.526], [8.717, 0.44, 6.086], [3.476, 9.358, 5.96], [0.119, 4.393, 5.803], [10.071, 3.192, 6.797], [10.324, 5.452, 11.83], [9.642, 1.796, 6.084], [0.574, 0.648, 8.585], [5.185, 10.256, 11.754], [1.715, 10.27, 14.419], [4.091, 3.808, 15.309], [8.234, 5.179, 7.698], [5.181, 7.879, 12.625], [5.866, 0.78, 7.587], [6.566, 5.686, 22.015], [1.748, 8.843, 17.155], [4.818, 6.799, 21.724], [6.288, 6.407, 17.957], [6.565, 4.313, 23.487], [4.689, 4.049, 19.499], [1.319, 3.022, 23.115], [4.842, 7.841, 17.593], [3.068, 4.313, 23.486], [6.643, 0.159, 19.837], [8.318, 8.272, 23.111], [3.315, 1.375, 18.128], [1.32, 9.527, 21.528], [10.028, 0.25, 19.921], [8.328, 4.037, 19.4], [0.866, 3.475, 17.513], [3.066, 5.686, 22.013], [3.067, 9.563, 23.487], [10.068, 0.439, 22.011], [10.067, 4.315, 23.488], [3.068, 1.872, 23.542], [6.568, 7.122, 23.54], [1.408, 9.438, 19.401], [1.319, 4.277, 21.531], [9.866, 6.746, 17.9], [6.251, 5.5, 19.757], [4.342, 5.233, 17.754], [4.947, 0.168, 17.948], [3.237, 0.143, 19.868], [8.316, 4.277, 21.532], [8.318, 3.022, 23.115], [8.638, 9.571, 14.404], [10.068, 1.874, 23.539], [3.067, 7.122, 23.538], [4.818, 1.55, 21.725], [10.068, 7.125, 23.539], [6.358, 4.996, 16.454], [10.245, 0.47, 16.328], [6.789, 8.143, 19.169], [8.316, 9.527, 21.527], [8.45, 0.153, 18.003], [10.042, 5.492, 19.839], [5.02, 2.801, 17.544], [1.39, 0.641, 18.329], [8.317, 6.801, 21.724], [3.086, 5.346, 19.984], [8.353, 2.704, 17.828], [6.713, 1.386, 18.021], [2.434, 6.178, 15.8], [2.974, 2.929, 19.332], [10.081, 1.612, 18.201], [6.567, 0.436, 22.014], [3.023, 8.191, 19.367], [1.342, 5.973, 18.103], [10.067, 9.565, 23.481], [1.319, 8.272, 23.111], [4.817, 9.524, 21.53], [1.319, 1.554, 21.724], [8.388, 9.348, 19.49], [1.296, 4.335, 19.401], [4.818, 4.275, 21.529], [6.568, 1.872, 23.541], [6.568, 9.563, 23.486], [4.818, 8.27, 23.113], [10.17, 8.292, 19.245], [8.317, 1.553, 21.723], [3.067, 0.436, 22.015], [2.912, 7.147, 17.445], [1.317, 6.802, 21.722], [4.889, 9.201, 19.33], [10.067, 5.687, 22.015], [4.818, 3.021, 23.113], [1.295, 7.718, 14.112], [8.857, 8.254, 16.793], [6.342, 0.15, 14.054], [6.53, 2.935, 19.567], [7.107, 0.605, 16.073], [0.024, 6.866, 11.004], [10.205, 5.946, 16.109], [1.109, 4.8, 16.282], [9.204, 7.37, 14.616], [2.84, 2.233, 14.42], [1.73, 5.908, 14.061], [10.099, 2.982, 19.704], [8.664, 10.075, 16.134], [1.404, 10.356, 16.179], [2.621, 1.157, 16.318], [9.594, 0.833, 12.051], [1.46, 4.183, 14.687], [6.847, 6.501, 11.295], [4.645, 1.169, 14.135], [8.214, 5.698, 18.145]]}, "notes_on_the_results": {"known_limit": "Where our DFT code holds a lanthanide's 4f shell in the core, it uses pslibrary's PAW files with an added f projector. That projector was set by agreement with VASP, so a repeat in VASP isn't wholly independent. "}, "run_times": ["melt and quench of 2 cells with the learned potential PET-MAD, 64 runs (164 atoms): 2,225 to 6,183 s each on 4 vCPUs (AMD EPYC, Intel Xeon).", "r²SCAN relaxation in our DFT code, 128 runs (164 atoms): 113 to 864 s each on 16 vCPUs (AMD EPYC, Intel Xeon).", "HSE06 single point in our DFT code, 4 runs (164 atoms): 510 to 821 s each on 16 vCPUs (AMD EPYC, Intel Xeon)."]}